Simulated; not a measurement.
{"material": "ScRh₃ on ZnO(000-1)", "family": "contacts to zinc oxide and gallium oxide", "design": {"semiconductor": "ZnO", "face": "(000-1)", "contact": "ScRh3"}, "name": "ScRh₃ on ZnO(000-1)", "semiconductor": "ZnO", "semiconductor_face": "(000-1)", "contact": "ScRh3", "contact_structure": "relaxed from COD 2310176", "contact_space_group": "Pm-3m", "spin": "none, so any magnetic order is left out", "terminating_element": null, "segregated_element": null, "method": "Periodic cells of alternating semiconductor and contact, each with two interfaces and its own orientation of the contact, which takes the strain. The learned potential PET-MAD chose each cell's endings and arrangement. Our DFT code then relaxed all but the semiconductor's middle in r²SCAN (PAW, 480 eV). A barrier joins r²SCAN's Fermi level to the bulk's HSE06 band edges through the electrostatic potential in that middle, with spin–orbit coupling in the valence edge. It is the named face's, and the interface energy is the mean of that face's and the opposite one's. The interface energy is against the bulk semiconductor and the strained contact, whose strain energy is the learned potential's, at the chemical potentials given, which are in the middle of any range that is left free, and against the pure element for any added atoms. That with no reservoir has each cell at the potentials that favour it least, of those that the two crystals allow. A relaxation has settled once its forces are under 0.12 eV/Å and the next step promises under 0.03 eV, or once they are under 0.35 eV/Å and two steps have gained under 0.03 eV.", "check_against_measurements": {"summary": "This method failed its comparison with measurements on such contacts. Against published electron barriers of 28 contacts on ZnO and β-Ga₂O₃, it was 0.57 eV off (root mean square), and 0.28 eV too low on average. The difference between two contacts was 0.75 eV off, which is worse than the 0.25 eV of predicting none, as it makes barriers vary with the metal far more than measured ones do. Compounds and interface energies are unchecked. That comparison came before the search was made to favour stoichiometric faces, and a rerun of most of its cases was still worse than predicting none. The calculated gaps of ZnO and β-Ga₂O₃ are only 2.50 and 4.19 eV, against a measured 3.35 (as quoted in Allen's thesis, University of Canterbury, 2008) and 4.88 (as quoted by Mock et al., Physical Review B 96, 245205, 2017), so hole barriers are probably too low. So these values are this method's, and aren't known to be a real contact's.", "properties": {}}, "notes": ["on this polar face the barrier is rough, as the potential's slope in the semiconductor's middle is followed in a straight line to the face", "every interface is clean and at 0 K; the search lets the outer 3 to 4 Å of each crystal mix, which for a reactive metal can take up most or all of the contact, as that may be only 11 Å thick", "the search is short and can miss the lowest arrangement, and the barriers have no image lowering or band bending", "the k-mesh is shifted to leave out the zone's centre, so states at a band's very edge aren't sampled; a negative barrier means that the Fermi level lies in the band, and its size is rough", "VASP supplied the band edges' small steps from the k-mesh to the true extrema, and the spin–orbit shift", "in choosing the cells, any more or less O than a stoichiometric face has was priced at whichever end of the semiconductor's range of chemical potentials favours it least", "the search could add or remove outer atoms, so the element that meets the contact needn't be the one that usually ends this face"], "caution": "Some of these results are doubtful; see the notes after them.", "electron_barrier_eV": -0.32, "hole_barrier_eV": 2.82, "hse06_band_gap_eV": 2.5, "interface_energy_J_per_m2": -2.23, "interface_energy_with_no_reservoir_J_per_m2": 0.06, "values_are": "means over the cells", "cells_without_a_result": 0, "barrier_standard_error_eV": 0.27, "barrier_standard_error_is": "from the 0.27 eV by which such a contact's cells usually scatter", "chemical_potentials_against_the_elements_eV": {"Zn": -1.64, "O": -1.64, "Sc": -1.31, "Rh": -0.44}, "cells": [{"contact_face": "(111)", "contact_strains_percent": [1.8, 1.8], "area_angstrom2": 27.3, "formula": "O27Rh16Sc10Zn26", "electron_barrier_eV": -0.32, "hole_barrier_eV": 2.82, "interface_energy_J_per_m2": -2.23, "rough_electron_barrier_at_the_opposite_face_eV": 0.43, "depth_of_the_deepest_atom_whose_bonding_differs_from_the_bulks_angstrom": 5.3, "k_mesh": [6, 6, 1], "largest_force_eV_per_angstrom": 0.114, "relaxation_settled": true, "thickest_mixed_layer_angstrom": 3.2, "contact_atoms": 26, "contact_atoms_over_3.6_angstrom_from_the_semiconductors": 13, "structure_from_the_learned_potential": {"lattice_angstrom": [[4.858, 2.805, 0.0], [-4.858, 2.805, 0.0], [3.019, 1.138, 39.166]], "species": ["Sc", "Rh", "Rh", "Rh", "Zn", "Zn", "Rh", "Sc", "O", "O", "O", "Sc", "Sc", "O", "O", "O", "Zn", "Zn", "Zn", "Zn", "Zn", "Zn", "O", "O", "O", "Zn", "Zn", "Zn", "O", "O", "O", "Zn", "Zn", "Zn", "O", "O", "O", "Zn", "Zn", "Zn", "O", "O", "O", "Zn", "Zn", "Zn", "O", "O", "O", "Zn", "Zn", "Zn", "O", "O", "O", "Zn", "Zn", "Zn", "O", "O", "O", "Sc", "Sc", "Sc", "Rh", "Rh", "Rh", "Rh", "Rh", "Rh", "Sc", "Rh", "Rh", "Sc", "Rh", "Rh", "Rh", "Sc", "Rh"], "cartesian_positions_angstrom": [[0.305, 0.788, -15.62], [-2.214, 2.118, -15.603], [0.24, 3.58, -15.588], [2.732, 2.091, -15.486], [-3.036, 0.838, -13.579], [-0.822, 2.499, -13.539], [-5.312, 2.412, -13.492], [1.738, 0.992, -12.264], [-1.514, 2.771, -11.658], [1.704, 2.89, -11.662], [0.104, 0.124, -11.519], [0.074, 3.799, -10.612], [-1.534, 0.976, -10.349], [-0.321, 2.209, -9.271], [-3.23, 1.428, -9.28], [-1.162, -0.734, -9.302], [1.238, 2.525, -8.043], [-1.564, 3.389, -8.02], [0.577, -0.27, -7.979], [-1.623, 2.832, -5.6], [0.014, -0.0, -5.593], [1.608, 2.798, -5.604], [1.62, 0.943, -4.883], [-1.619, 0.943, -4.954], [0.0, 3.742, -4.883], [1.619, 0.935, -2.929], [-1.619, 0.935, -2.929], [0.0, 3.74, -2.929], [-1.619, 2.805, -2.296], [0.0, 0.0, -2.296], [1.619, 2.805, -2.296], [-1.619, 2.805, -0.316], [0.0, 0.0, -0.316], [1.619, 2.805, -0.316], [1.619, 0.935, 0.316], [-1.619, 0.935, 0.316], [0.0, 3.74, 0.316], [1.619, 0.935, 2.296], [-1.619, 0.935, 2.296], [0.0, 3.74, 2.296], [-1.619, 2.805, 2.929], [0.0, 0.0, 2.929], [1.619, 2.805, 2.929], [-1.62, 2.799, 4.897], [0.0, -0.004, 4.897], [1.618, 2.802, 4.897], [1.62, 0.932, 5.542], [-1.619, 0.93, 5.544], [-0.002, 3.737, 5.543], [-3.231, 3.74, 7.501], [-0.012, 3.734, 7.502], [3.242, 3.719, 7.503], [-1.608, 2.794, 8.163], [1.61, 2.787, 8.163], [-0.003, 0.004, 8.165], [-1.98, 2.504, 10.076], [1.55, 3.248, 10.079], [-4.423, 2.627, 10.078], [-0.635, 3.331, 11.202], [-0.959, 0.563, 11.206], [1.603, 1.667, 11.201], [-1.614, 4.659, 12.316], [0.004, 1.855, 12.42], [1.627, 4.653, 14.654], [4.047, 3.225, 14.697], [-0.817, 3.268, 14.699], [1.649, 1.852, 14.698], [-4.036, 3.24, 16.889], [-1.624, 1.843, 16.893], [0.821, 3.256, 16.893], [-1.616, 4.653, 16.948], [-2.434, 3.244, 19.132], [0.01, 4.65, 19.123], [0.004, 1.848, 19.123], [2.425, 3.243, 19.142], [4.063, 3.279, 21.351], [1.621, 1.85, 21.373], [1.618, 4.669, 21.353], [-0.808, 3.262, 21.339]]}, "structure_relaxed_in_r2scan": {"lattice_angstrom": [[4.858, 2.805, 0.0], [-4.858, 2.805, 0.0], [2.948, 1.161, 39.079]], "species": ["Sc", "Rh", "Rh", "Rh", "Zn", "Zn", "Rh", "Sc", "O", "O", "O", "Sc", "Sc", "O", "O", "O", "Zn", "Zn", "Zn", "Zn", "Zn", "Zn", "O", "O", "O", "Zn", "Zn", "Zn", "O", "O", "O", "Zn", "Zn", "Zn", "O", "O", "O", "Zn", "Zn", "Zn", "O", "O", "O", "Zn", "Zn", "Zn", "O", "O", "O", "Zn", "Zn", "Zn", "O", "O", "O", "Zn", "Zn", "Zn", "O", "O", "O", "Sc", "Sc", "Sc", "Rh", "Rh", "Rh", "Rh", "Rh", "Rh", "Sc", "Rh", "Rh", "Sc", "Rh", "Rh", "Rh", "Sc", "Rh"], "cartesian_positions_angstrom": [[0.397, 0.776, -15.604], [-2.172, 2.04, -15.639], [0.312, 3.531, -15.63], [2.802, 2.055, -15.528], [-3.012, 0.819, -13.614], [-0.844, 2.574, -13.6], [-5.282, 2.41, -13.52], [1.792, 1.024, -12.151], [-1.43, 2.772, -11.684], [1.744, 2.966, -11.708], [0.133, 0.142, -11.515], [0.115, 3.851, -10.602], [-1.465, 1.01, -10.384], [-0.121, 2.196, -9.315], [-3.152, 1.568, -9.403], [-1.478, -0.853, -9.428], [1.597, 2.29, -8.29], [-1.143, 3.386, -7.987], [1.606, -0.805, -7.538], [-1.65, 2.816, -5.613], [0.008, -0.015, -5.463], [1.587, 2.822, -5.726], [1.6, 0.992, -4.894], [-1.622, 0.924, -4.93], [-0.032, 3.713, -4.88], [1.619, 0.935, -2.929], [-1.619, 0.935, -2.929], [0.0, 3.74, -2.929], [-1.619, 2.805, -2.296], [0.0, 0.0, -2.296], [1.619, 2.805, -2.296], [-1.619, 2.805, -0.316], [0.0, 0.0, -0.316], [1.619, 2.805, -0.316], [1.619, 0.935, 0.316], [-1.619, 0.935, 0.316], [0.0, 3.74, 0.316], [1.619, 0.935, 2.296], [-1.619, 0.935, 2.296], [0.0, 3.74, 2.296], [-1.619, 2.805, 2.929], [0.0, 0.0, 2.929], [1.619, 2.805, 2.929], [-1.616, 2.798, 4.901], [0.004, 0.002, 4.901], [1.616, 2.803, 4.901], [1.627, 0.933, 5.537], [-1.621, 0.927, 5.537], [-0.002, 3.743, 5.538], [-3.209, 3.738, 7.507], [-0.013, 3.758, 7.508], [3.23, 3.71, 7.507], [-1.591, 2.781, 8.148], [1.592, 2.788, 8.15], [0.007, 0.028, 8.149], [-1.903, 2.336, 10.071], [1.366, 3.278, 10.074], [-4.31, 2.782, 10.072], [-0.597, 3.333, 11.115], [-0.968, 0.603, 11.118], [1.582, 1.649, 11.119], [-1.613, 4.665, 12.216], [0.003, 1.861, 12.407], [1.633, 4.663, 14.578], [4.048, 3.239, 14.597], [-0.821, 3.278, 14.596], [1.641, 1.865, 14.598], [-4.039, 3.238, 16.799], [-1.623, 1.854, 16.808], [0.821, 3.288, 16.802], [-1.629, 4.659, 16.835], [-2.43, 3.252, 19.029], [0.01, 4.671, 19.019], [0.013, 1.864, 19.026], [2.433, 3.259, 19.036], [4.058, 3.282, 21.243], [1.637, 1.865, 21.264], [1.619, 4.675, 21.257], [-0.812, 3.304, 21.23]]}}], "notes_on_the_results": {"notes": ["at electron barriers under 0.37 eV the Fermi level is inside r²SCAN's own conduction band, whose electrons may hold the barrier up", "in its cell the two crystals have mixed, so the interface isn't abrupt: the barrier there is that of the mixed layer found, and not of the contact's own crystal and face, and the interface energy includes the heat of that reaction, as far as this thin cell and short search let it go", "the search could add or remove atoms at the chemical potentials given, as if from a reservoir, and the interface energy includes what that gained; had the two crystals been their only source, with pure elements left over, the same cells would give 0.06 J/m², or less if those elements reacted in turn"]}, "run_times": ["structure search with the learned potential PET-MAD, 2 runs (79 to 125 atoms): 360 to 604 s each on 16 vCPUs (AMD EPYC).", "r²SCAN relaxation in our DFT code (79 atoms): 480 s on 16 vCPUs (AMD EPYC).", "r²SCAN single point in our DFT code (79 atoms): 183 s on 16 vCPUs (AMD EPYC)."]}